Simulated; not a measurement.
{"formula": "K2CrPu3O12", "space_group": "Cm", "property": "relaxed structure and formation energy", "method": {"name": "r²SCAN+U (U = 1 eV on Cr and 1 eV on Pu)", "program": "dft", "known_error": "On 18 oxides and halides of Np and Pu in our tests, each left out of the fit of its elements' energies, it missed measured formation enthalpies by 0.04 eV per atom on average, but, partly against estimated enthalpies, it put some halides 0.05 to 0.27 too low."}, "notes": ["A learned potential took the relaxation's first steps, and DFT finished it. No distortion of lower symmetry was looked for, except any that an order of spins or orbitals brings, so the crystal may be unstable against one.", "The values with spin–orbit coupling rest on a further run, with no atom moved and the spins started along c. All the others leave it out.", "The hull is built from a list of measured and predicted phases of these elements, in the same method. Most of those were relaxed by a learned potential and then loosely by DFT, which in a few left the potential's cell as it was.", "The energies of the metals with a U, and of O₂, F₂ and Cl₂, each have a shift that is fitted to measured formation enthalpies.", "The density takes Pu's mass number as 244.", "A label such as K1 counts that element's sites, in the structure's order.", "The formation energy is relative to bcc K, Cr's fitted energy, Pu's fitted energy and O₂'s fitted energy.", "Our list of phases has no other structure of this formula, so none was compared.", "The moments on plutonium are the spins alone, without the orbital moment, which opposes the spin and is usually as large or larger. The real moments on plutonium, and their order, may be quite different, or they may vanish.", "Plutonium has no stable isotope, so this crystal is radioactive.", "The formation energy isn't corrected for spin–orbit coupling.", "In our tests on oxides, the gap in r²SCAN with a U missed measured ones by 0.5 eV on average, and was about as often too wide as too narrow.", "With spin–orbit coupling a gap in r²SCAN+U is usually too narrow, so it needn't be nearer the real one than the gap without.", "r²SCAN+U can choose the wrong magnetic order, or give one to a crystal that really has none.", "With a U, an order of the d orbitals can distort a crystal far more than it really does."], "caution": "Some of these results are doubtful; see the notes after them.", "values": {"formation_energy_eV_per_atom": -2.386, "energy_above_hull_meV_per_atom": 231, "band_gap_eV": 0.99, "gap_is_direct": true, "least_direct_gap_eV": 0.99, "density_g_per_cm3": 5.68, "volume_Å3_per_atom": 17.14, "magnetic_order": "ferromagnetic", "kind_of_order_is_decided_in_this_method": true, "net_moment_μB_per_formula_unit": 8.0, "band_gap_with_spin_orbit_eV": 0.75, "dimensions_of_bonding": 3, "is_polar": true, "nearest_neighbours_Å": {"Pu–O": 1.87, "Cr–O": 1.94, "K–O": 2.69}, "neighbours": {"K1": "6 O at 2.69 to 3.21 Å [2 more O at 3.68 Å]", "K2": "8 O at 2.72 to 3.44 Å [2 more O at 3.89 Å]", "Cr": "6 O at 1.94 to 1.98 Å [CrO₆ octahedron, angles 87 to 95°]", "Pu1": "6 O (1 at 1.87, 1 at 1.89 and 4 at 2.29 Å, the nearest two 180° apart) [PuO₆ octahedron, uneven bonds, angles 84 to 94°]", "Pu2": "6 O at 1.94 to 2.11 Å [PuO₆ octahedron]", "O1": "2 Pu at 2.11 Å (136° apart) and 2 K at 2.69 and 3.18 Å", "O2": "1 Pu at 1.89 Å, 1 Cr at 1.98 Å and 1 K at 2.72 Å", "O3": "1 Pu at 1.87 Å and 1 Cr at 1.96 Å", "O4": "2 Pu at 2.11 Å (136° apart) and 1 K at 2.75 Å", "O5": "1 Cr at 1.94 Å, 1 Pu at 1.95 Å and 1 K at 3.21 Å", "O6": "2 Pu at 1.95 and 2.29 Å (135° apart) and 1 K at 2.89 Å", "O7": "2 Pu at 1.94 and 2.29 Å (136° apart) and 1 K at 3.44 Å", "O8": "1 Cr at 1.95 Å, 1 Pu at 1.97 Å and 2 K at 2.91 and 3.13 Å"}, "shortest_distances_of_other_pairs_Å": {"Cr–Pu": 3.6, "K–Cr": 3.71, "K–Pu": 3.79, "Pu–Pu": 3.91}, "lowest_mixture_of_other_formulas": [{"formula": "PuO2", "space_group": "Fm-3m", "share_of_atoms": 0.5, "formation_energy_eV_per_atom": -3.613, "structure_is_from": "the Materials Project"}, {"formula": "K2CrO4", "space_group": "Pnma", "share_of_atoms": 0.389, "formation_energy_eV_per_atom": -2.085, "structure_is_from": "the Materials Project"}, {"formula": "O2", "share_of_atoms": 0.111}], "energy_above_that_mixture_meV_per_atom": 231}, "structure": {"cell": {"a": 12.581, "b": 7.826, "c": 7.241, "beta": 120.08}, "sites": [["K", "2a", 0, 0, 0], ["K", "2a", 0.2566, 0, 0.7009], ["Cr", "2a", 0.5646, 0, 0.1897], ["Pu", "2a", 0.5659, 0, 0.6876], ["Pu", "4b", 0.3134, 0.2502, 0.1905], ["O", "2a", 0.2411, 0, 0.1256], ["O", "2a", 0.505, 0, 0.8794], ["O", "2a", 0.626, 0, 0.4973], ["O", "2a", 0.885, 0, 0.2386], ["O", "4b", 0.1794, 0.3172, 0.2373], ["O", "4b", 0.2098, 0.2971, 0.8861], ["O", "4b", 0.4163, 0.1966, 0.4903], ["O", "4b", 0.4428, 0.1775, 0.1304]], "relaxed_in": "r²SCAN+U (U = 1 eV on Cr and 1 eV on Pu)", "before_relaxation": {"source": "a calculated one from the Alexandria database", "space_group": "R-3m", "cell": {"a": 7.827, "c": 17.537}, "sites": [["K", "6c", 0, 0, 0.357], ["Cr", "3a", 0, 0, 0], ["Pu", "9d", 0.5, 0, 0.5], ["O", "18h", 0.1233, 0.8767, 0.9385], ["O", "18h", 0.1265, 0.8735, 0.1964]]}}, "notes_on_the_results": {"notes": ["The crystal's relaxation began in space group R-3m with 18 atoms in the primitive cell, and didn't keep that symmetry.", "Through its 6 O, Cr shares corners with 6 Pu. Through its 6 O, each Pu shares corners with 2 Cr and 4 Pu (Pu–O–Pu 135 to 136°). That count leaves out K.", "Occupations of the d and f shells' natural orbitals, out of 1 for each spin, with U = 1 eV on Cr and 1 eV on Pu: Cr, majority 0.95, 0.94, 0.93, 0.32, 0.30 and minority 0.26, 0.25, 0.10 × 3; Pu1, majority 0.99, 0.98, 0.97, 0.59, 0.29, 0.23, 0.09 and minority 0.34, 0.16, 0.15, 0.07, 0.05, 0.03, 0.00; Pu2, majority 0.99, 0.57, 0.56, 0.41, 0.30, 0.27, 0.21 and minority 0.39, 0.36, 0.26, 0.19, 0.17 × 2, 0.00. These 5f orbitals are found without spin–orbit coupling, which would mix them, so the real states are combinations of them.", "The electrons with a U may settle in several states, and this is the lowest that a search found in this cell. The orbitals with a U have less symmetry than the starting structure, and the atoms were free to follow.", "The band gap is direct, at the zone-boundary point k = (0, 0, 0.5). Both edges of the gap belong to the majority spin. Here k is in the reciprocal axes of the conventional cell."]}, "run_times": {"relaxation_and_ground_state": ["The learned potential PET-OMat, first guess at the structure, which DFT may not use (18 atoms): 9 s on 4 vCPUs (AMD EPYC).", "r²SCAN+U single point, 17 runs (18 atoms): from 41 s (36 k-points, spin-polarised) to 2.5 min (50 k-points, spin-polarised) on 4 vCPUs, summing to 20 min.", "r²SCAN+U single point, 60 runs: from 26 s (18 atoms, 4×4×4 k-mesh, spin-polarised, light settings) to 15 min (36 atoms, 96 k-points, spin-polarised) on 16 vCPUs, summing to 1.9 h.", "r²SCAN+U search for the lowest filling of the orbitals, 4 runs (spin-polarised, light settings): from 2.5 min (36 atoms, 4 k-points) to 15 min (18 atoms, 2×2×2 k-mesh) on 4 vCPUs, summing to 31 min.", "r²SCAN+U relaxation, 17 runs: from 77 s (18 atoms, 4×4×4 k-mesh, 2 steps) to 43 min (18 atoms, 4×4×4 k-mesh, spin-polarised, 11 steps) on 16 vCPUs, summing to 3.0 h.", "r²SCAN+U relaxation, unconverged (18 atoms, 4×4×4 k-mesh, 30 steps): 16 min on 16 vCPUs (Intel Xeon).", "r²SCAN+U relaxation, with its SCF unconverged (18 atoms, 4×4×4 k-mesh, spin-polarised, 8 steps): 15 min on 16 vCPUs (Intel Xeon).", "r²SCAN+U single point with band energies, 4 runs (18 atoms, spin-polarised): from 83 s (3×3×3 k-mesh, bands at 14 k-points) to 5.0 min (5×5×5 k-mesh, bands at 155 k-points) on 16 vCPUs (Intel Xeon), summing to 15 min.", "r²SCAN+U+SOC single point with band energies, 2 runs (18 atoms, 3×3×3 k-mesh): 18 min (bands at 14 k-points) and 62 min (with a search for the band edges over many further k-points) on 16 vCPUs (Intel Xeon).", "Together these used 116 vCPU-hours."]}}